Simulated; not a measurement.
{"formula": "HfI3", "space_group": "P6_3/mcm", "property": "electric field gradients and quadrupole couplings", "method": {"name": "r²SCAN+rVV10", "program": "dft", "known_error": "In our tests on 74 crystals, 83 quadrupole couplings of various elements lay typically 10% from the measured ones, and within 25% four times in five, though small ones can be far off."}, "notes": ["The gradients are for atoms at rest. Vzz is the tensor's principal value of largest size. A coupling is the size of eQVzz/h, for the isotope's tabulated quadrupole moment Q (Stone, IAEA, INDC(NDS)-0833, 2021).", "Spin–orbit coupling is left out, which can move the gradients at and beside Hf and I. In our tests it moved some heavy elements' by next to nothing, and Bi's in Bi₂Se₃ by over half."], "caution": "Some of these results are doubtful; see the notes after them.", "values": {"sites": {"Hf": {"Vzz_1e21_V_per_m2": -23.9, "asymmetry": 0.0, "isotope": "177Hf", "quadrupole_coupling_size_MHz": 1950, "highest_NQR_line_MHz": 418}, "I": {"Vzz_1e21_V_per_m2": -19.4, "asymmetry": 0.9, "Vzz_axis": "at right angles to c", "isotope": "127I", "quadrupole_coupling_size_MHz": 323, "highest_NQR_line_MHz": 86.9}}}, "structure": {"cell": {"a": 7.306, "c": 6.419}, "sites": [["Hf", "2b", 0, 0, 0], ["I", "6g", 0.328, 0, 0.25]], "relaxed_in": "r²SCAN+rVV10", "starting_structure": "a calculated one from the Materials Project"}, "ground_state": {"method": "r²SCAN+rVV10", "program": "dft", "energy_above_hull_meV_per_atom": 0, "magnetic_order": "none"}, "notes_on_the_results": {"notes": ["By Löwdin's projections, I's p orbital along the axis of Vzz holds 1.83 electrons, and the two across it 1.69 each on average. These counts move charge from anions to cations, so they compare only between sites with like neighbours, and to about 0.03 electron. In our tests an imbalance of under 0.2 electron followed the gradient poorly.", "At Hf, a coarser mesh of k-points may change the gradient by up to a quarter, or by 0.04 × 10²¹ V/m² where it is small.", "Where the asymmetry is near 1, Vzz's sign and axis say little."]}, "run_times": {"this_property": ["r²SCAN+rVV10 single point with electric field gradients, 2 runs (8 atoms): 14 s (810 k-points) and 16 s (1,573 k-points) on 16 vCPUs (AMD EPYC).", "r²SCAN+rVV10 single point (8 atoms, 392 k-points): 52 s on 4 vCPUs (AMD EPYC).", "Together these used 11 vCPU-minutes."]}}